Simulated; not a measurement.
{"formula": "SrB2S4", "space_group": "P2_1/c", "property": "point defect", "of": {"defect": "S vacancy", "site": ["S", "4e", 0.3708, 0.5998, 0.8301]}, "method": {"name": "r²SCAN supercell at one k-point, searched from several starting structures in PBEsol, corrected for its size, and set against HSE06's band edges", "program": "VASP 6.6.1, with our DFT code for the band edges and the permittivity, and pydefect 0.10.1 for the correction", "known_error": "Seven anion vacancies' levels were 0.6 eV from measured ones on average; formation energies were 0.5 eV off for Schottky and Frenkel pairs, nearly all in halides, and a like calculation of neutral oxygen vacancies was 0.8 eV off."}, "notes": ["The remaining notes are on the crystal's structure and ground state.", "The gap in r²SCAN is typically 20 to 30% too narrow, by our tests."], "caution": "Some of these results are doubtful; see the notes after them.", "structure": {"cell": {"a": 6.512, "b": 14.204, "c": 6.12, "beta": 109.98}, "sites": [["Sr", "4e", 0.1889, 0.1032, 0.3043], ["B", "4e", 0.2709, 0.7278, 0.8202], ["B", "4e", 0.4657, 0.5839, 0.5689], ["S", "4e", 0.0857, 0.7389, 0.0062], ["S", "4e", 0.2673, 0.0075, 0.8563], ["S", "4e", 0.3708, 0.5998, 0.8301], ["S", "4e", 0.4724, 0.1957, 0.0609]], "relaxed_in": "r²SCAN", "starting_structure": "a measured one from the Crystallography Open Database"}, "values": {"host_band_gap_eV": 3.83, "stable_charges": [2, 0, -1, -2], "further_charges_may_be_stable": true, "transition_levels": [{"charges": "+2/0", "above_valence_band_eV": 1.66, "below_conduction_band_eV": 2.17}, {"charges": "0/-1", "above_valence_band_eV": 2.33, "below_conduction_band_eV": 1.5}, {"charges": "-1/-2", "above_valence_band_eV": 3.52, "below_conduction_band_eV": 0.31}], "formation_energy_with_fermi_level_at_valence_band_top_eV": {"+2": -0.94, "+1": 1.04, "0": 2.38, "-1": 4.71, "-2": 8.23}, "formation_energy_with_fermi_level_in_mid_gap_eV": 2.38, "growth_for_these_energies": {"favours_the_defect": "most", "chemical_potentials_from_elements_at_0_K_eV": {"S": -0.73}, "in_equilibrium_with": ["solid Sr₃B₂S₆ from the Materials Project", "solid B₆S from our own calculations"]}, "opposite_growth": {"chemical_potentials_from_elements_at_0_K_eV": {"S": -0.07}, "in_equilibrium_with": ["solid Sr₃B₂S₆ from the Materials Project", "solid BS₂"], "adds_to_formation_energy_eV": 0.66}, "unpaired_electrons": {"+2": 0, "0": 0, "-1": 1, "-2": 0}, "capture_of_a_carrier": {"charge_before": 1, "captures": "hole", "zero_phonon_line_eV": 1.98, "relaxation_energy_eV": 0.75, "mean_phonon_energy_meV": 54, "huang_rhys_factor": 13.9, "classical_barrier_to_nonradiative_capture_eV": 0.51, "emission_peak_if_radiative_eV": 1.23, "emission_width_at_300_K_eV": 0.54}}, "ground_state": {"method": "r²SCAN", "program": "our DFT code", "energy_above_hull_meV_per_atom": 0, "magnetic_order": "none"}, "notes_on_the_results": {"notes": ["Charges from +2 to −2 were calculated, in a supercell of 84 atoms whose images lie 10.3 Å apart. There, at one mean-value k-point, away from Γ, VASP relaxed 15 defect structures with PBEsol, and then, with r²SCAN, the best at each charge that the defect held. A relaxation stops, often at its first step in the second functional, once it is predicted to gain under 4 meV more in the first or 8 meV in the second, and that gain is counted. One that runs out of steps may have up to 50 meV left. The size correction (after Kumagai and Oba) uses a static permittivity of 8.4 to 10.9 by axis. Of three sites it is on the one that is lowest at a charge of +2, by 0.09 and 0.10 eV in PBEsol. Its other charges were started only there, and on another site its levels may differ. Of the four sites that S has, only three were calculated.", "Aligned by the mean electrostatic potential, HSE06's valence-band top lies 0.42 eV below r²SCAN's, and its conduction-band bottom 0.27 eV above r²SCAN's, whose gap is 3.13 eV with the supercell's settings. Unless it is said below, a deep level stays put while those edges move, so its depth changes by that edge's shift.", "The level (+2/0) takes more than one electron at once (negative U), and there the charge +1 lies 0.32 eV higher.", "At a charge of +2, its 2 nearest B (at first 1.92 Å away) move about 0.55 Å outwards. At a charge of 0, its 2 nearest B (at first 1.92 Å away) move about 0.4 Å inwards. At a charge of −1, with one unpaired electron and 62% of the atoms' spin on one B, one B atom nearby moves 1.0 Å towards the site, and then has 1 B at 1.76 Å and 2 S at 1.91 Å. At a charge of −2, one B atom nearby moves 1.0 Å towards the site, and then has 1 B at 1.72 Å and 2 S at 1.94 Å.", "At a charge of +1 the defect can capture a hole from the valence-band top, which frees 1.98 eV. The atoms then move, by 4.1 amu^½ Å in mass-weighted distance, and give 0.75 eV to phonons, so the emission peaks at 1.23 eV. Of that relaxation, 0.15 eV is the correction for the cell's size, mostly for the ions' polarisation beyond it. The motion and its forces are only those within the cell. By the forces that set off that motion, the phonons' mean energy is 54 meV, and so the Huang–Rhys factor is 14. That makes the band 0.47 eV wide at half its height in the cold, and 0.54 eV at 300 K. The two states' parabolas cross 0.51 eV up, which is the classical barrier to capture without light. Any error in HSE06's gap passes into these energies. This capture is at the level (+2/+1), 1.98 eV above the valence-band top and 1.84 eV below the conduction-band bottom. That isn't among the levels above, since the state at a charge of +1 misses being stable by 0.32 eV where it comes nearest. In that state, with one unpaired electron and 51% of the atoms' spin on one B, its 2 nearest B (at first 1.92 Å away) move about 0.3 Å outwards. Stiff modes rule the phonons' mean energy, so the Huang–Rhys factor is a lower bound. In our tests in GaN, this method's emission peaks were 0.15 to 0.9 eV too low.", "With the Fermi level at the conduction-band bottom, B on S's site and a distant vacancy of B together cost 3.2 eV less, so there this vacancy may turn into such a pair. A separate search, for the crystal's doping limits, found this defect lower, with a formation energy at the valence-band top of 4.43 eV at a charge of −1 and 7.11 eV at −2, though perhaps on another site. So a stable charge or a level may be missing or wrong here.", "With the Fermi level less than 0.47 eV above the valence-band top its energy is below zero, so it would form until it had pushed the Fermi level back.", "By this method, the last electron at a charge of −2 is bound hardly more deeply, if at all, than one that traps itself in the perfect crystal, which gains 0.72 eV with its self-interaction avoided. So it may belong or pass to the host, and that charge may not be stable. Only the nearest neighbours are listed, so longer bonds may be left out. HSE06 often makes so wide a gap too narrow, by a few tenths of an eV or, in the widest, by over 2 eV, so levels may lie further from one edge or both than is given, and one just inside the true gap may be missed. The edges' error also passes into the formation energies of charged states, and of those with a shallow or localised carrier."]}, "run_times": {"this_property": ["Our DFT code, r²SCAN single point (28 atoms, 20 k-points): 17 s on 4 vCPUs (AMD EPYC).", "Our DFT code, HSE06 single point with band energies (28 atoms, 12 k-points, bands at 1 k-point): 1.8 min on 16 vCPUs (AMD EPYC).", "Our DFT code, r²SCAN single point with band energies (28 atoms, 40 k-points, bands at 4 k-points): 12 s on 16 vCPUs (AMD EPYC).", "Our DFT code, r²SCAN DFPT Γ-point phonons, permittivity and Born charges with their ground state (28 atoms, 20 k-points, 80-point k-mesh for the density and further k-points of its own for the field's response): 2.5 min on 16 vCPUs (AMD EPYC).", "pydefect, finite-size charge corrections, 18 runs: 2 to 4 s each on 4 vCPUs, summing to 46 s.", "Its runs, timed or not, include those on the perfect crystal, and any on an element, but not those behind its hull of competing phases."]}}